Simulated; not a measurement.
{"formula": "CaGaAlSe4", "space_group": "P4/nbm", "property": "spin–orbit splittings at the band edges", "method": {"name": "r²SCAN with spin–orbit coupling", "program": "dft", "known_error": "In our tests on 11 semiconductors with no atom heavier than tellurium, r²SCAN's split-off energies were typically 5% under the measured ones (in Carrier and Wei, arXiv:cond-mat/0403409), while its gaps are usually too narrow, and its spin splittings have had only one test against measurement (Sakano et al., arXiv:1205.3005)."}, "notes": ["The bands, and so the gap, were made self-consistent with spin–orbit coupling, with no atom moved.", "The crystal has an inversion, which with time reversal keeps every level twofold, so no band's spins are split.", "Coordinates of k are in the reciprocal axes of the conventional cell.", "The remaining notes are on the crystal's structure and ground state.", "The gap in r²SCAN+rVV10 is typically 20 to 30% too narrow, by our tests."], "values": {"r²SCAN_gap_without_the_coupling_eV": 2.75, "r²SCAN_gap_with_the_coupling_eV": 2.72, "valence_top_at": "near k = (0.23, 0.23, 0)", "conduction_bottom_at": "Γ", "valence_spin_splitting_meV": 0, "valence_spin_splitting_coefficient_α_eV_Å": 0, "conduction_spin_splitting_meV": 0, "conduction_spin_splitting_coefficient_α_eV_Å": 0}, "structure": {"origin_choice": 2, "cell": {"a": 7.474, "c": 6.202}, "sites": [["Ca", "2a", 0.25, 0.25, 0], ["Ga", "2c", 0.75, 0.25, 0], ["Al", "2d", 0.75, 0.25, 0.5], ["Se", "8m", 0.0757, 0.9243, 0.249]], "relaxed_in": "r²SCAN+rVV10", "starting_structure": "a calculated one, made by putting other elements into a structure from the Materials Project or the Crystallography Open Database and relaxing it with the learned potential PET-OMat"}, "ground_state": {"method": "r²SCAN+rVV10", "program": "dft", "energy_above_hull_meV_per_atom": 13, "magnetic_order": "none"}, "notes_on_the_results": {"notes": ["Without the coupling, neither edge is a threefold level that lies clear of the other bands, so no split-off energy is given."]}, "run_times": {"this_property": ["r²SCAN single point, 2 runs (14 atoms): 9 s (36 k-points) and 16 s (108 k-points) on 4 vCPUs (AMD EPYC).", "r²SCAN single point with band energies, 3 runs (14 atoms, 36 k-points): from 14 s (bands at 13 k-points) to 20 s (bands at 36 k-points) on 4 vCPUs (AMD EPYC), summing to 53 s.", "r²SCAN+SOC single point with band energies (14 atoms, 36 k-points, with a search for the band edges over many further k-points): 22 s on 16 vCPUs (AMD EPYC).", "Together these used 11 vCPU-minutes."]}}